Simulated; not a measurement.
{"formula": "Na3PtPu3S8", "space_group": "R-3m", "property": "band gap", "method": {"name": "HSE06, without phonons or spin–orbit coupling", "program": "dft", "known_error": "We have no test on such magnets, and in our tests on four magnetic dioxides of actinides HSE06 missed the measured gap by 0.3 eV on average."}, "notes": ["The least direct gap is taken within one spin.", "HSE06 with spin–orbit coupling isn't set up here for magnets.", "Spin–orbit coupling, which is left out, splits a partly filled f shell, and may change this gap markedly.", "Coordinates of k are in the reciprocal axes of the conventional cell.", "The remaining notes are on the crystal's structure and ground state.", "A partly filled 5f shell has several states in r²SCAN, and a calculation can end in one that is up to 0.1 eV per atom above the lowest, with another gap and another ranking of the magnetic orders.", "r²SCAN puts the filled 5f levels of plutonium too high and the empty ones too low, so the real gap may be much wider than r²SCAN's.", "The ground state's two gaps alone don't show whether spin–orbit coupling has inverted the bands.", "r²SCAN can choose the wrong magnetic order, or give one to a crystal that really has none."], "caution": "The crystal's structure or ground state is in some doubt; see the notes after the results.", "values": {"band_gap_eV": 1.55, "gap_type": "between opposite spins", "valence_top_at": "zone-boundary point k = (0, 0, 1.5)", "conduction_bottom_at": "zone-boundary point k = (0, 0.5, 1)", "least_direct_gap_eV": 1.63, "least_direct_gap_at": "zone-boundary point k = (0, 0.5, 1)", "band_gap_with_spin_orbit_eV": null}, "structure": {"cell": {"a": 7.923, "c": 19.965}, "sites": [["Na", "9d", 0.5, 0, 0.5], ["Pt", "3a", 0, 0, 0], ["Pu", "9e", 0.5, 0, 0], ["S", "6c", 0, 0, 0.2554], ["S", "18h", 0.1474, 0.8526, 0.0701]], "relaxed_in": "r²SCAN", "starting_structure": "a calculated one from the Alexandria database"}, "ground_state": {"method": "r²SCAN", "program": "dft", "energy_above_hull_meV_per_atom": 64, "band_gap_eV": 0.24, "band_gap_with_spin_orbit_eV": 0.15, "magnetic_order": "ferromagnetic", "kind_of_order_is_decided_in_this_method": false}, "notes_on_the_results": {"notes": ["The valence top is in the majority spin, and the conduction bottom in the other.", "The remaining notes are on the crystal's structure and ground state.", "The ground state's moments on plutonium are the spins alone, without the orbital moments that spin–orbit coupling brings. The real moments on plutonium, and their order, may be quite different, or they may vanish.", "The magnetic order is undecided, since the lowest states are too close to rank with confidence.", "The gap depends on the order: in r²SCAN and on the same k-points, another state, with opposed spins and no net moment, has a gap that is 0.06 eV wider."]}, "run_times": {"this_property": ["HSE06 single point with band energies, 2 runs (15 atoms, 3×3×3 k-mesh, bands at 4 k-points, spin-polarised): 3.8 min each on 16 vCPUs (Intel Xeon).", "PBEsol+U single point, 2 runs (15 atoms, 2×2×2 k-mesh, spin-polarised): 5 to 9 s each on 4 vCPUs (AMD EPYC).", "PBEsol+U search for the lowest filling of the orbitals (15 atoms, 2×2×2 k-mesh, spin-polarised, light settings): 31 s on 4 vCPUs (AMD EPYC).", "Together these used 2.1 vCPU-hours."]}}